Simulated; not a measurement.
{"formula": "Cu2TeS", "space_group": "R3m", "property": "relaxed structure and formation energy", "method": {"name": "r²SCAN", "program": "our DFT code", "known_error": "On compounds other than oxides and halides in our tests, it missed measured formation enthalpies by 0.06 eV per atom and volumes by 1.6% on average. Its competing phases and elements may have used any of our builds. Put on one zero, their energies agreed within 0.13 meV per atom in nine of ten, but about one magnetic run in fifty ended in another state."}, "notes": ["A learned potential took the relaxation's first steps, and DFT finished it. No distortion of lower symmetry was looked for, except any that an order of spins or orbitals brings, so the crystal may be unstable against one.", "The values with spin–orbit coupling rest on a further run, with no atom moved. All the others leave it out.", "The hull is built from a list of measured and predicted phases of these elements, in the same method. Most of those were relaxed by a learned potential and then loosely by DFT, which in a few left the potential's cell as it was.", "In our tests the cohesive energies of 22 transition metals missed by 0.4 eV per atom on average, and a compound carries its elements' errors in proportion.", "The states at the Fermi level are averaged over about 0.1 eV.", "A label such as Cu1 counts that element's sites, in the structure's order.", "The formation energy is relative to fcc Cu, trigonal Te and orthorhombic S₈."], "caution": "Some of these results are doubtful; see the notes after them.", "structure": {"cell": {"a": 3.809, "c": 19.74}, "sites": [["Cu", "3a", 0, 0, 0], ["Cu", "3a", 0, 0, 0.4721], ["Te", "3a", 0, 0, 0.6038], ["S", "3a", 0, 0, 0.1112]], "relaxed_in": "r²SCAN", "before_relaxation": {"source": "a calculated one from the Alexandria database", "space_group": "R3m", "cell": {"a": 3.829, "c": 19.978}, "sites": [["Cu", "3a", 0, 0, 0], ["Cu", "3a", 0, 0, 0.4712], ["Te", "3a", 0, 0, 0.6027], ["S", "3a", 0, 0, 0.1108]]}}, "values": {"formation_energy_eV_per_atom": -0.153, "energy_above_hull_meV_per_atom": 39, "cohesive_energy_eV_per_atom": 3.41, "band_gap_eV": 0.0, "states_at_fermi_level_per_eV_per_atom": 0.82, "unenhanced_sommerfeld_coefficient_mJ_per_K2_per_mol_of_atoms": 1.94, "density_g_per_cm3": 5.76, "volume_Å3_per_atom": 20.67, "magnetic_order": "none", "formation_energy_with_spin_orbit_eV_per_atom": -0.154, "band_gap_with_spin_orbit_eV": 0.0, "states_at_fermi_level_with_spin_orbit_per_eV_per_atom": 0.81, "dimensions_of_bonding": 3, "is_polar": true, "nearest_neighbours_Å": {"Cu–S": 2.19, "Cu–Te": 2.53}, "neighbours": {"Cu1": "1 S at 2.19 Å and 3 Te at 2.53 Å [CuSTe₃ tetrahedron, angles 98 to 119°]", "Cu2": "3 S at 2.27 Å and 1 Te at 2.60 Å [CuS₃Te tetrahedron, angles 104 to 114°]", "Te": "4 Cu (3 at 2.53 and 1 at 2.60 Å)", "S": "4 Cu (1 at 2.19 and 3 at 2.27 Å)"}, "shortest_distances_of_other_pairs_Å": {"Cu–Cu": 3.51}, "lowest_mixture_of_other_formulas": [{"formula": "CuTe", "space_group": "C2/m", "share_of_atoms": 0.5, "formation_energy_eV_per_atom": -0.091, "structure_is_from": "our own calculations"}, {"formula": "CuS", "space_group": "R-3m", "share_of_atoms": 0.5, "formation_energy_eV_per_atom": -0.293, "structure_is_from": "our own calculations"}], "energy_above_that_mixture_meV_per_atom": 39}, "repeats": [{"of": "relaxation and ground state", "report": ["VASP relaxed Cu₂TeS again in r²SCAN, from our DFT code's structure but with its own starting spins, with VASP's own PAW files and energies of the elements. Our DFT code's values are in brackets.", "It has space group R3m, with a = 3.802 Å (3.809 Å), c = 19.778 Å (19.740 Å), and no atom shifted by more than 0.005 Å within the cell.", "Formation energy: −0.160 eV per atom (−0.153).", "Volume: 20.63 Å³ per atom (20.67).", "Gap: 0.00 eV (0.00)."], "run_times": {"this_calculation": ["The learned potential PET-OMat, finite-difference Hessian to precondition DFT's relaxation, 3 runs (4 atoms): 7 to 8 s each on 4 vCPUs (AMD EPYC), summing to 23 s."]}}], "notes_on_the_results": {"notes": ["Through its 3 Te and 1 S, Cu1 shares corners with 12 Cu (Cu–S/Te–Cu 98 to 119°). Through its 1 Te and 3 S, Cu2 shares corners with 12 Cu (Cu–S/Te–Cu 104 to 119°).", "Another structure of this formula, one from Alexandria in space group P-4m2, lies 38 meV per atom below the crystal. That structure has a formation energy of −0.191 eV per atom and 20.6 Å³ per atom, and is listed with 4 atoms in its primitive cell. On its own mesh of k-points, that structure's gap is zero in r²SCAN.", "The CuTe in the mixture lies 12 meV per atom below a measured form, which is in space group Pmmn (COD 1526237).", "The CuS in the mixture lies 8 meV per atom below a measured form, which is in space group P6_3/mmc (COD 9009723).", "No lower state came from starting with parallel or opposed spins."]}, "run_times": {"relaxation_and_ground_state": ["The learned potential PET-MAD, first guess at the structure, which DFT may not use (4 atoms): 12 s on 4 vCPUs (AMD EPYC).", "Our DFT code, r²SCAN single point, 10 runs: from 7 s (4 atoms, 108 k-points, spin-polarised) to 29 s (8 atoms, 200 k-points, spin-polarised, light settings) on 4 vCPUs (Intel Xeon), summing to 2.7 min.", "Our DFT code, r²SCAN relaxation (4 atoms, 500 k-points, 4 steps): 17 s on 4 vCPUs (Intel Xeon).", "Our DFT code, r²SCAN relaxation (4 atoms, 2,916 k-points, 5 steps): 10 s on 16 vCPUs (AMD EPYC).", "Our DFT code, r²SCAN single point with band energies (4 atoms, 500 k-points, bands at 300 k-points): 19 s on 4 vCPUs (Intel Xeon).", "Our DFT code, r²SCAN single point with density of states (4 atoms, 1,728 k-points): 26 s on 4 vCPUs (Intel Xeon).", "Our DFT code, r²SCAN+SOC single point with density of states (4 atoms, 1,728 k-points): 35 s on 16 vCPUs (Intel Xeon).", "Together these used 28 vCPU-minutes."]}}